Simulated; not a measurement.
{"formula": "LaAgF4", "space_group": "P4/mmm", "property": "spin–orbit splittings at the band edges", "method": {"name": "r²SCAN with spin–orbit coupling", "program": "dft", "known_error": "In our tests on 11 semiconductors with no atom heavier than tellurium, r²SCAN's split-off energies were typically 5% under the measured ones (in Carrier and Wei, arXiv:cond-mat/0403409), while its gaps are usually too narrow, and its spin splittings have had only one test against measurement (Sakano et al., arXiv:1205.3005)."}, "notes": ["The bands, and so the gap, were made self-consistent with spin–orbit coupling, with no atom moved.", "The crystal has an inversion, which with time reversal keeps every level twofold, so no band's spins are split.", "The remaining notes are on the crystal's structure and ground state.", "r²SCAN puts Cu's and Ag's filled d levels too high, so such a compound's gap is typically 1 to 2 eV too narrow, and can close."], "structure": {"cell": {"a": 4.069, "c": 5.776}, "sites": [["Ag", "1a", 0, 0, 0], ["La", "1d", 0.5, 0.5, 0.5], ["F", "4i", 0, 0.5, 0.2694]], "relaxed_in": "r²SCAN", "starting_structure": "a calculated one, made by putting other elements into a structure from the Materials Project or the Crystallography Open Database and relaxing it with the learned potential PET-OMat"}, "values": {"r²SCAN_gap_without_the_coupling_eV": 3.27, "r²SCAN_gap_with_the_coupling_eV": 3.12, "valence_top_at": "Z", "conduction_bottom_at": "Γ", "valence_spin_splitting_meV": 0, "valence_spin_splitting_coefficient_α_eV_Å": 0, "conduction_spin_splitting_meV": 0, "conduction_spin_splitting_coefficient_α_eV_Å": 0}, "ground_state": {"method": "r²SCAN", "program": "dft", "energy_above_hull_meV_per_atom": 58, "magnetic_order": "none"}, "notes_on_the_results": {"notes": ["Without the coupling, the valence edge at X has three levels within 279 meV. With it, the second pair of levels there lies 289 meV lower than the first, and the third 321 meV lower. The closest fit to one threefold level has a split-off energy of 91 meV. That doesn't count as a value, since the fit misses one of the levels by 32 meV.", "Without the coupling, the conduction edge isn't a threefold level that lies clear of the other bands, so it gets no split-off energy."]}, "run_times": {"this_property": ["r²SCAN+SOC single point with band energies (6 atoms, 96 k-points, with a search for the band edges over many further k-points): 6 s on 16 vCPUs (AMD EPYC)."]}}